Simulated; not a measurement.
{"step": "Si3H8* → SiH3SiH2* + SiH3*", "face": "NiSi(111)", "about": "Part of a network of reactions for the thermal atomic layer deposition of NiSi on itself. The slab was cut from the crystal at rev-vdW-DF2's lattice (a = 5.156, b = 3.364, c = 5.600 Å), and is 8.2 Å thick, with its lowest 57% of atoms held and Ni and Si outermost. In rev-vdW-DF2 it had the lowest surface energy, by only 1 to 3%, of 39 endings of 9 low-index faces that aren't polar, each in its smallest cell, at chemical potentials midway between those of the film's equilibria with its two neighbouring solids. In rev-vdW-DF2's tests of this slab with Cl, CO and an adatom, a finer k-mesh than the energies' moved an energy of adsorption by up to 0.01 eV (0.8%), a wider cell (where the site was the same) by 0.009 eV (0.7%), and more held layers by 0.03 eV (2.3%), where the percentages are of those energies' mean size.", "method": "Plane-wave PAW DFT in our DFT code. rev-vdW-DF2 made the structures and vibrations, from starts that learned potentials proposed, and r²SCAN+rVV10, optB88-vdW and RPBE are single points on those structures. optB88-vdW is close kin to rev-vdW-DF2, so their agreement shows little, and RPBE has no dispersion, so it binds large fragments too weakly. A star marks what is adsorbed. Each fragment is alone in its cell on a clean face, where a film that grows is crowded and rough. Energies are electronic, with no zero-point energy unless they say so. The slab is Ni42Si48, with its lowest 51 atoms held, in a cell of 1.16 nm² by 25 Å, with a dipole correction. Its k-mesh is 2×2 shifted for structures and 3×3 shifted for energies, which are extrapolated from a Gaussian smearing of 0.2 eV. Each energy had a search for lower electronic states. rev-vdW-DF2's also tested for a magnet, and the other methods have spin only where it found one. Wavenumbers are with the slab held still, so by the reduced mass the stretch of a bond to one of its atoms is too low, by up to about half where that atom is much the lighter. Reactants and products are each at their lowest found, and apart, from runs that aren't among those timed here. For a metal complex that any cycle doses, a whole silane, H2, O2, O3 and N2O, that is only among the forms in which it lands from the gas. Free molecules and solids were relaxed in rev-vdW-DF2 too, in cells and meshes of their own, and each method has one cutoff for them and the slab. Atoms count as bonded within 1.22 times the sum of their covalent radii plus 0.1 Å, and hollows of different stacking aren't told apart.", "search": "The learned potential PET-MAD began 36 scans and 80 guesses with the bonds half made, and refined the lowest, which it also tried at 24 other places. Another learned potential climbed from 32 copies of the lowest tops. DFT tried 3 of the lowest paths, and a lower one may exist. Moves between sites and conformers are taken to be faster than the step. One calculator jumped between all these structures, which is the likely cause of any warning on its trajectory's energy.", "known_errors": ["Against 15 barriers of small molecules on Ru, Rh, Ir and NiAl, derived from measurements (three are those of functionals that match molecular beams, one of them RPBE), the mean absolute error was 0.41 eV (46% of the mean size) in rev-vdW-DF2, 0.50 (55%) in r²SCAN+rVV10, 0.35 (39%) in optB88-vdW and 0.16 (18%) in RPBE. On average rev-vdW-DF2 put the 7 from the gas 0.56 eV (77%) too low, the 5 splittings on the surface 0.29 eV (31%) too low and the 3 recombinations 0.28 eV (22%) too high. In rev-vdW-DF2, 29 differences between them of over 0.2 eV (0.87 on average) were 58% off, and 86% had the right sign. So rev-vdW-DF2 missed our pass mark (0.2 eV and 25%, with differences under 50% off and 85% right in sign). RPBE met it. Trends between faces are barely tested. No measured case had a halogen, a precursor or a large ligand, or was on Mo or a silicide.", "A random 162 steps were searched again on PET-MAD alone, about three times as hard and from another seed. In rev-vdW-DF2 its top was over 0.1 eV lower (about 14% of a typical barrier) in 24, and that much higher in 11. Only 10 of the lower ones were converged saddles that lead to the products, and those were at most 0.5 eV lower.", "As a test of the program alone, VASP made r²SCAN+rVV10 single points on the same structures for 1099 steps of smaller fragments without spin. Its barriers differed from our DFT code's by a mean 0.004 eV (0.6% of their mean size), and by at most 0.03."], "outcome": "The top is a saddle that was converged on DFT's forces, with a negative curvature along its mode. DFT relaxations from its two sides gave the structures before and after it. Those could stop at 0.05 eV/Å, so either may be a shelf and no true minimum.", "top_above_the_reactants_eV": {"rev-vdW-DF2": 0.53, "r²SCAN+rVV10": 0.39, "optB88-vdW": 0.81, "RPBE": 0.87, "range": "0.48 eV, 74% of their mean size (0.42 eV without RPBE)"}, "top_above_the_free_molecule_eV": {"rev-vdW-DF2": -0.07, "r²SCAN+rVV10": -0.25, "optB88-vdW": 0.14, "RPBE": 1.15, "range": "1.40 eV, 348% of their mean size (0.39 eV without RPBE)", "signs": "differ"}, "reaction_energy_eV": {"rev-vdW-DF2": -1.43, "r²SCAN+rVV10": -1.6, "optB88-vdW": -1.42, "RPBE": -1.39, "range": "0.21 eV, 14% of their mean size (0.18 eV without RPBE)", "signs": "agree"}, "rates": {"about": "By transition-state theory, at kT/h over the highest in free energy of the top and the two sides, with no tunnelling, diffusion or count of equivalent paths. Where two fragments meet, a constant is per site, and is to be multiplied by both coverages. The adsorbate's atoms vibrate harmonically on a rigid slab, with imaginary modes and those under 50 cm⁻¹ raised to that, which understates the entropy of what is loosely bound.", "°C": [200, 300, 400], "forward": {"rev-vdW-DF2_zero_point_change_to_the_top_eV": -0.07, "rev-vdW-DF2_prefactor_over_the_top_at_300_°C_per_s": "8.6e+10", "log10_rate_constant_per_s": {"rev-vdW-DF2": [6.1, 6.9, 7.5], "r²SCAN+rVV10": [7.6, 8.2, 8.6], "optB88-vdW": [3.1, 4.5, 5.4], "RPBE": [2.5, 3.9, 4.9], "range": [5.1, 4.3, 3.7], "range_without_RPBE": [4.5, 3.7, 3.2]}}, "backward": {"rev-vdW-DF2_zero_point_change_to_the_top_eV": -0.09, "rev-vdW-DF2_prefactor_over_the_top_at_300_°C_per_s": "1.0e+11", "log10_rate_constant_per_s": {"rev-vdW-DF2": [-8.8, -5.4, -3.0], "r²SCAN+rVV10": [-9.1, -5.6, -3.2], "optB88-vdW": [-11.7, -7.8, -5.0], "RPBE": [-12.1, -8.1, -5.2], "range": [3.3, 2.7, 2.2], "range_without_RPBE": [2.9, 2.4, 2.0]}}, "from_the_gas": {"about": "Of an ideal gas that is trapped at every collision, and then either leaves or takes this step, on 15 sites a nm².", "collisions_per_site_and_s_at_10_Pa": [8400.0, 7600.0, 7000.0], "log10_chance_per_collision": {"rev-vdW-DF2": [-4.5, -4.6, -4.7], "r²SCAN+rVV10": [-2.6, -3.1, -3.4], "optB88-vdW": [-6.7, -6.5, -6.3], "RPBE": [-17.5, -15.4, -13.8], "range": [14.9, 12.3, 10.4], "range_without_RPBE": [4.1, 3.4, 2.9]}}}, "in_rev-vdW-DF2": {"apart": {"Si3H8*": "no bond to the slab", "SiH3SiH2*": "Si to 1 Si", "SiH3*": "Si to 1 Si"}, "along_the_path": {"before": {"eV_against_the_top_on_the_structures_mesh": -0.5, "parting_Si5–Si8_Å": 2.36, "bonded": "Si to 2 Ni and 1 Si; H to 1 Ni (×2)"}, "top": {"eV_against_the_top_on_the_structures_mesh": 0.0, "parting_Si5–Si8_Å": 2.61, "bonded": "H to 1 Si; Si to 1 Si; Si to 2 Ni and 2 Si; H to 1 Ni (×2)"}, "after": {"eV_against_the_top_on_the_structures_mesh": -1.29, "parting_Si5–Si8_Å": 4.41, "bonded": "Si to 1 Si; Si to 1 Ni and 1 Si; H to 1 Ni"}}, "at_the_top": {"bonds_to_the_slab_Å": {"H3–Si(s)": [1.9], "Si5–Si(s)": [2.6], "Si8–Ni(s)": [2.32, 2.43], "Si8–Si(s)": [2.75, 2.84], "H9–Ni(s)": [1.61], "H11–Ni(s)": [1.63]}, "own_bonds_Å": {"Si1–H2": 1.5, "Si1–H3": 1.57, "Si1–H4": 1.49, "Si1–Si5": 2.34, "Si5–H6": 1.51, "Si5–H7": 1.52, "Si5–Si8": 2.61, "Si8–H9": 1.65, "Si8–H10": 1.51, "Si8–H11": 1.65}, "bader_charge_e": -0.12, "bader_charges_e": {"Si1": 1.67, "Si5": 1.37, "Si8": 1.52}, "work_function_eV": {"clean": 4.92, "with_it": 4.55}, "d_band_centre_of_the_bonded_atoms_when_clean_eV": -1.96, "largest_move_of_a_slab_atom_Å": 0.19, "wavenumbers_cm-1": "129i 45 80 100 138 186 206 216 235 328 403 411 448 467 477 527 556 652 716 818 847 885 909 1110 1219 1404 1460 1651 1977 2031 2059 2133 2155", "structure_Å": "Si1 0.00 0.00 2.95; H2 0.95 -0.62 3.92; H3 0.28 -0.81 1.64; H4 -1.41 -0.34 3.31; Si5 0.44 2.23 2.40; H6 0.86 2.99 3.63; H7 -0.95 2.78 2.14; Si8 2.93 1.83 1.70; H9 2.49 0.32 1.20; H10 4.13 1.47 2.54; H11 3.21 3.44 1.46; Si(s) 1.02 -1.00 -0.09; Si(s) 0.98 2.51 -0.13; Ni(s) 2.64 0.61 -0.38; Si(s) 4.84 1.37 -0.35; Ni(s) 3.31 3.19 -0.14"}}, "notes": ["Si3H8* is taken as it lands from the gas, with no full bond from its Si to the slab. A form with one may be much lower, and may be the one in which it lands on another face.", "In RPBE the reactant lies above the free molecule at this structure, so that method's rates here mean little."], "run_times": ["a search for a fragment's poses with the learned potential PET-MAD (101 atoms): 1,032 s on 16 vCPUs (AMD EPYC).", "a search for a step's saddles with the learned potential PET-MAD (101 atoms): 4,690 s on 16 vCPUs (AMD EPYC).", "rev-vdW-DF2 search for a saddle and its ends in our DFT code, with the learned potential PET-MAD choosing the steps, 2 runs (101 atoms): 683 to 1,196 s each on 16 vCPUs (AMD EPYC).", "rev-vdW-DF2 relaxation of a slab in our DFT code (90 atoms): 40 s on 16 vCPUs (AMD EPYC).", "rev-vdW-DF2 single point on a slab in our DFT code, with a search for lower electronic states, 3 runs (90 to 101 atoms): 27 to 306 s each on 16 vCPUs (AMD EPYC).", "r²SCAN+rVV10 single point on a slab in our DFT code, with a search for lower electronic states, 2 runs (90 to 101 atoms): 126 to 195 s each on 16 vCPUs (AMD EPYC).", "optB88-vdW single point on a slab in our DFT code, with a search for lower electronic states, 2 runs (90 to 101 atoms): 44 to 58 s each on 16 vCPUs (AMD EPYC).", "RPBE single point on a slab in our DFT code, with a search for lower electronic states, 2 runs (90 to 101 atoms): 29 to 50 s each on 16 vCPUs (AMD EPYC).", "searches for saddles and their ends with a learned potential, and not DFT (101 atoms): 8 s on one shared H100.", "rev-vdW-DF2 force constants of an adsorbate by finite differences in our DFT code, 2 runs (101 atoms): 457 to 531 s each on 16 vCPUs (AMD EPYC)."]}